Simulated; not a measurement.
{"formula": "AgCuMgF6", "space_group": "P-31c", "property": "magnetic ground state among collinear orders", "method": {"name": "r²SCAN", "program": "dft", "known_error": "On insulators without a U in our tests, it told rightly whether a magnet has a net moment or is an antiferromagnet in 124 of 135, missed measured ordered moments by 0.4 μB on average, and gave an order to 9 of 22 that really have none. Its competing phases and elements may have used one too. Put on one zero, their energies agreed within 0.13 meV per atom in nine of ten, but about one magnetic run in fifty ended in another state."}, "notes": ["The moments are spins alone, and a site's is that within a sphere whose radius is about 0.4 of its atom's shortest bond."], "caution": "Some of these results are doubtful; see the notes after them.", "structure": {"cell": {"a": 5.161, "c": 9.899}, "sites": [["Ag", "2b", 0, 0, 0], ["Cu", "2c", "1/3", "2/3", 0.25], ["Mg", "2d", "2/3", "1/3", 0.25], ["F", "12i", 0.0098, 0.3678, 0.1436]], "relaxed_in": "r²SCAN", "starting_structure": "a calculated one from the Alexandria database"}, "values": {"magnetic_order": "antiferromagnetic", "kind_of_order_is_decided_in_this_method": false, "net_moment_μB_per_formula_unit": 0.0, "site_moments_μB": {"Cu": [1.08, -1.08], "F": [0.1, -0.1]}, "list_of_orders": [{"order": "the ground state's order (spins opposed in none of the Cu–Cu pairs at 5.16 Å and all at 5.78 Å)", "energy_meV_per_magnetic_atom": -0.9}, {"order": "spins opposed in none of the Cu–Cu pairs at 5.16 Å and half at 5.78 Å", "energy_meV_per_magnetic_atom": -0.6}, {"order": "parallel spins", "energy_meV_per_magnetic_atom": 0}, {"order": "spins opposed in 2/3 of the Cu–Cu pairs at 5.16 Å and half at 5.78 Å", "energy_meV_per_magnetic_atom": 3.8}]}, "ground_state": {"method": "r²SCAN", "program": "dft", "energy_above_hull_meV_per_atom": 26}, "notes_on_the_results": {"notes": ["By their coarse meshes of k-points, the list's energies can be several meV off.", "The magnetic order is undecided, since the lowest states are too close to rank with confidence. One of them has a net moment of 2.0 μB per formula unit, and the values are for another. Spins are parallel out to 5.16 Å, and opposed in all of the Cu–Cu pairs at 5.78 Å and in all at 7.75 Å. The spins form alternating (001) layers, 4.9 Å apart.", "This is the lowest state found from seven collinear starts. The list's distances and energies, per Cu, are from rougher runs with fewer k-points, on the structure relaxed from parallel spins. With the full k-points, and relaxed only where that promised a gain, this state lies 0.9 meV per Cu below parallel spins. Relaxing this order promised next to no gain, so its structure is the one to which the parallel start relaxed. The gap depends on the order: in r²SCAN and on the same k-points, another state, with a net moment of 2.0 μB per formula unit, has a gap that is 0.14 eV narrower. The list leaves out further states, from +3.8 up.", "Without a U, the gap in r²SCAN of a compound with moments on an open d shell can be several times too narrow."]}}